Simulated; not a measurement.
{"formula": "C10H14BrN3O2", "space_group": "Cc", "property": "effective masses", "method": {"name": "r²SCAN+rVV10 without spin–orbit coupling or phonons, as the bare bands' conductivity masses, averaged over each edge's carriers at 300 K", "program": "The DFT code and BoltzTraP2 26.3.1"}, "notes": ["A carrier's mass is the harmonic mean over directions.", "The distance to the next band is the least at one k-point, among the states within 0.1 eV of the edge.", "Values are capped at 50 mₑ. A heavier mass is only rough, and the interpolation's noise can make it far too light.", "Coordinates of k are in the reciprocal axes of the conventional cell.", "The remaining notes are on the crystal's structure and ground state.", "In a crystal of molecules, the gap in r²SCAN+rVV10 was typically 35 to 45% narrower than by G₀W₀ in our tests."], "structure": {"cell": {"a": 9.477, "b": 15.88, "c": 8.057, "beta": 108.61}, "sites": [["C", "4a", 0, 0.0003, 0], ["C", "4a", 0.004, 0.0881, 0.4954], ["C", "4a", 0.0653, 0.4957, 0.1953], ["C", "4a", 0.2841, 0.4944, 0.0933], ["C", "4a", 0.3474, 0.0772, 0.7991], ["C", "4a", 0.3535, 0.0104, 0.2911], ["C", "4a", 0.3916, 0.4584, 0.5478], ["C", "4a", 0.3967, 0.3682, 0.0394], ["C", "4a", 0.4535, 0.1234, 0.754], ["C", "4a", 0.4635, 0.0482, 0.2386], ["H", "4a", 0.0825, 0.0377, 0.9659], ["H", "4a", 0.0895, 0.1214, 0.4596], ["H", "4a", 0.1559, 0.2626, 0.7179], ["H", "4a", 0.1749, 0.4019, 0.6354], ["H", "4a", 0.1953, 0.2612, 0.5395], ["H", "4a", 0.211, 0.2152, 0.2687], ["H", "4a", 0.2073, 0.3779, 0.1199], ["H", "4a", 0.2638, 0.1092, 0.8414], ["H", "4a", 0.2746, 0.0499, 0.3274], ["H", "4a", 0.3635, 0.2236, 0.4152], ["H", "4a", 0.3879, 0.3903, 0.5514], ["H", "4a", 0.3888, 0.3003, 0.0397], ["H", "4a", 0.4542, 0.1917, 0.7584], ["H", "4a", 0.472, 0.1161, 0.2309], ["O", "4a", 0.1582, 0.2961, 0.6177], ["O", "4a", 0.2599, 0.2069, 0.3943], ["N", "4a", 0.0611, 0.4119, 0.2032], ["N", "4a", 0.1766, 0.4672, 0.6425], ["N", "4a", 0.2906, 0.4094, 0.0864], ["Br", "4a", 0.0991, 0.2206, 0.9699]], "relaxed_in": "r²SCAN+rVV10", "starting_structure": "a measured one from the Crystallography Open Database"}, "values": {"electron_mass_mₑ": 6.2, "electron_masses_by_direction_mₑ": {"at 4° from c": 3.4, "at 4° from the normal to the bc plane": 5.2, "along b": "over 50"}, "electron_density_of_states_mass_mₑ": 7.0, "effective_density_of_conduction_states_at_300_K_per_cm3": 4.6e+20, "conduction_bottom_at": "zone-boundary point k = (0.5, 0.5, 0)", "distance_to_the_next_conduction_band_eV": 0.16, "hole_mass_mₑ": 4.4, "hole_masses_by_direction_mₑ": {"at 4° from a": 1.6, "at 4° from the normal to the ab plane": 22, "along b": "over 50"}, "hole_density_of_states_mass_mₑ": 9.7, "effective_density_of_valence_states_at_300_K_per_cm3": 7.5e+20, "valence_top_at": "zone-boundary point k = (0, 1, 0)", "distance_to_the_next_valence_band_eV": 0.0}, "ground_state": {"method": "r²SCAN+rVV10", "program": "dft", "energy_above_hull_meV_per_atom": 155, "magnetic_order": "none"}, "notes_on_the_results": {"notes": ["Electrons, whose edge lies at the zone-boundary point k = (0.5, 0.5, 0): 3.42 mₑ at 4° from c, 5.20 at 4° from the normal to the bc plane and 1400 along b, with a harmonic mean of 6.18. Their density-of-states mass, with all bands and valleys, is 6.97 mₑ. At the edge's own wavevector, the next band lies 0.52 eV higher. Among the states within 0.1 eV of the edge, that vertical distance falls to about 0.16 eV.", "Holes, whose edge lies at the zone-boundary point k = (0, 1, 0): 1.59 mₑ at 4° from a, 21.8 at 4° from the normal to the ab plane and 840 along b, with a harmonic mean of 4.43. Their density-of-states mass, with all bands and valleys, is 9.66 mₑ. At the edge's own wavevector, the next band lies 0.11 eV lower. Among the states within 0.1 eV of the edge, that vertical distance falls to zero.", "The remaining notes are on the crystal's structure and ground state.", "Its volume ends 5% smaller than in the measured structure from which it began. The calculation leaves out thermal and zero-point expansion."], "on_the_method": {"known_error": "We have no test on crystals of molecules or on bands as narrow as its electrons' and holes', whose masses depend strongly on the functional, and whose real carriers often hop as small polarons."}}, "run_times": {"this_property": ["r²SCAN+rVV10 single point with band energies, 6 runs (60 atoms, 3×3×3 k-mesh): from 9 s (bands at 1 k-point) to 2.1 min (bands at 320 k-points) on 16 vCPUs, summing to 6.1 min.", "BoltzTraP2, band interpolation and Boltzmann transport (60 atoms, 4 bands, 482 irreducible k-points): 3 s on 4 vCPUs (AMD EPYC).", "Together these used 98 vCPU-minutes."]}}